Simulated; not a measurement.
{"formula": "Ba8IrPt2Ag", "space_group": "P2/m", "property": "plasma frequency and Fermi velocity", "method": {"name": "r²SCAN", "program": "The DFT code and BoltzTraP2 26.3.1", "known_error": "In our tests on 28 metals, its plasma frequencies missed the measured ones by 13% in the median and were mostly too high, most of all in the magnets Fe and FeSn, at 1.7 and 2.6 times the measured."}, "notes": ["The sums over the Fermi surface are at 300 K, without spin–orbit coupling. The plasma frequency is Drude's, unscreened. All electrons are taken to have one mean free path λ, which isn't calculated. Correlations that make electrons heavier are left out."], "caution": "Some of these results are doubtful; see the notes after them.", "structure": {"cell": {"a": 7.548, "b": 9.355, "c": 7.597, "beta": 90.51}, "sites": [["Ba", "2m", 0.2801, 0, 0.6985], ["Ba", "2n", 0.3022, 0.5, 0.6759], ["Ba", "4o", 0.2138, 0.2309, 0.1921], ["Ir", "1a", 0, 0, 0], ["Pt", "2l", 0.5, 0.2455, 0.5], ["Ag", "1b", 0, 0.5, 0]], "relaxed_in": "r²SCAN", "starting_structure": "a calculated one from the Alexandria database"}, "values": {"plasma_frequency_eV": 1.59, "rms_fermi_velocity_1e5_m_per_s": 3.54, "resistivity_times_mean_free_path_1e-16_ohm_m2": 72.2, "lowest_plasma_frequency_eV": 1.49, "highest_plasma_frequency_eV": 1.67, "resistivity_times_mean_free_path_along_best_axis_1e-16_ohm_m2": 63.5, "resistivity_times_mean_free_path_along_worst_axis_1e-16_ohm_m2": 85.2}, "ground_state": {"method": "r²SCAN", "program": "dft", "energy_above_hull_meV_per_atom": 21, "magnetic_order": "none"}, "notes_on_the_results": {"notes": ["The plasma frequency is 1.67 eV at 8° from [101], 1.61 at 8° from [10−1] and 1.49 along b, with a root mean square of 1.59. On their own k-mesh, these sums have 0.35 states per eV and atom at the Fermi level.", "The resistivity times λ is 63.5 × 10⁻¹⁶ Ω m² at 13° from [101], 71.2 at 13° from [10−1] and 85.2 along b, with a harmonic mean of 72.2.", "A check of the slopes at some points suggests that the interpolation makes the plasma frequency about 3% too low."]}, "run_times": {"this_property": ["r²SCAN single point with band energies, 29 runs (12 atoms, 96 k-points): from 24 s (bands at 50 k-points) to 2.1 min (bands at 1,395 k-points) on 16 vCPUs, summing to 38 min.", "BoltzTraP2, band interpolation and Boltzmann transport, 5 runs (12 atoms): from 2 s (7 bands, 50 irreducible k-points) to 23 s (8 bands, 2,175 irreducible k-points) on 4 vCPUs (AMD EPYC), summing to 35 s.", "BoltzTraP2, band interpolation and Boltzmann transport, 2 runs (12 atoms, 8 bands): 2.5 min (6,048 irreducible k-points) and 14 min (16,734 irreducible k-points) on 32 vCPUs (AMD EPYC).", "Together these used 19 vCPU-hours."]}}